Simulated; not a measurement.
{"formula": "TeO3", "space_group": "R-3c", "property": "phonon-limited carrier mobility", "of": {"carriers": "holes"}, "method": {"name": "Iterated Boltzmann equation with all phonons and electron–phonon matrix elements in PBEsol at the structure given, dipoles and quadrupoles included, on bands that our own script fitted to HSE06's, without spin–orbit coupling", "program": "ABINIT 10.8.3, and our DFT code for HSE06's bands"}, "notes": ["The conductivity mass is the harmonic mean over three axes.", "Values without an axis are means over directions.", "The acoustic phonons' share is that of the resistivity's mean over directions, on the coarser mesh of wavevectors.", "The remaining notes are on the crystal's structure and ground state.", "The gap in r²SCAN is typically 20 to 30% too narrow, by our tests."], "caution": "Some of these results are doubtful; see the notes after them.", "values": {"drift_mobility_300K_cm2_per_V_s": 4.0, "drift_mobility_by_axis_300K_cm2_per_V_s": {"a": 3.3, "c": 5.3}, "weighted_mobility_300K_cm2_per_V_s": 110, "diffusion_coefficient_300K_cm2_per_s": 0.1, "momentum_relaxation_time_300K_fs": 7.9, "acoustic_branches_share_of_resistance_to_nearest_5_percent": 15, "conductivity_mass_300K_in_electron_masses": 3.5, "conductivity_mass_by_axis_300K_in_electron_masses": {"a": 4.2, "c": 2.5}, "density_of_states_mass_of_all_valleys_300K_in_electron_masses": 9.2, "effective_density_of_states_300K_1e19_per_cm3": 70, "modelled_seebeck_coefficient_at_1e18_per_cm3_300K_microvolt_per_K": 700, "modelled_highest_power_factor_300K_microwatt_per_cm_K2": 8.6, "electronic_permittivity": 4.3, "static_permittivity": 12.9, "highest_phonon_energy_meV": 111}, "structure": {"cell": {"a": 4.945, "c": 13.079}, "sites": [["Te", "6b", 0, 0, 0], ["O", "18e", 0.3644, 0, 0.25]], "relaxed_in": "r²SCAN", "starting_structure": "a measured one from the Crystallography Open Database"}, "ground_state": {"method": "r²SCAN", "program": "our DFT code", "energy_above_hull_meV_per_atom": 0, "magnetic_order": "none"}, "notes_on_the_results": {"notes": ["At their thermal speed the carriers would travel less than 0.5 nm between collisions, so transport in bands, which the calculation assumes, doesn't hold.", "The holes lie in six valleys near k = (0.14, 0, 0.25) in the cell's reciprocal vectors. The band's next maximum is 0.18 eV further from the gap, in three valleys at the zone-boundary point k = (0, 0.5, 1) in the cell's reciprocal vectors. The band nearest the gap holds 92% of the holes, and the next bands hold the rest. The valleys' places and number are PBEsol's.", "The permittivities are PBEsol's, with its gap widened by 1.57 eV, as much as HSE06 widens it between PBEsol's edges. 1/ε∞ − 1/ε₀, together with the polar phonons' energy, sets how strongly those of long wavelength scatter. At shorter wavelengths the scattering keeps more of PBEsol's own screening.", "The Seebeck coefficient and the power factor are from a model with these carriers alone, in which the conductivity is a power of the energy, fitted to the Boltzmann equation's solution. The power factor is the highest within the doping that the model covers, at about 5 × 10²⁰ per cm³. The model leaves out scattering by dopants, screening by their carriers, and phonon drag. In our tests on 19 samples of seven crystals, within the doping that it covers, it gave 0.3 to 1.4 times the measured Seebeck coefficients, and typically 0.8 times. It gave 1.2 to 6 times four measured power factors.", "With PBEsol's own bands (conductivity mass 3.4 mₑ) and electronic permittivity (5.1), the mobility would be about the same. With a third as many wavevectors for the carriers, the mobility changes by under 2%. That is for the mean. The coarser mesh gives 3.3 in the basal plane and 5.7 along c.", "The holes are so heavy that they may be trapped as polarons and hop. Their mobility would then be far lower than this."], "on_the_method": {"known_error": "It leaves out defects, dopants, polarons and two-phonon scattering, and our tests, in which ten mobilities came out 0.7 to 3.2 times those measured, had no carriers as slow as these."}}, "run_times": {"this_property": ["ABINIT, PBEsol search for band valleys with its ground state (8 atoms): 3.0 min on 32 vCPUs (AMD EPYC).", "ABINIT, PBEsol DFPT electron–phonon coupling with its ground state and iterative Boltzmann mobilities (8 atoms, 4×4×4 q-mesh, k-meshes up to 16×16×16 near the band edge): 2.7 h on 60 vCPUs (AMD EPYC)."]}}